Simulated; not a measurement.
{"formula": "BaLaAuSe3", "space_group": "Cmcm", "property": "Mössbauer parameters", "of": {"nucleus": "197Au"}, "method": {"name": "r²SCAN+rVV10", "program": "dft", "known_error": "Those of linear gold(I) were 11 to 38% too small, and those of square-planar gold(III) up to 1.9 mm/s off, most of all where the measured one is near zero."}, "notes": ["Spin–orbit coupling is left out, which can move the gradients at and beside Au. In our tests it moved some heavy elements' by next to nothing, and Bi's in Bi₂Se₃ by over half.", "The remaining notes are on the crystal's structure and ground state.", "The gap in r²SCAN+rVV10 is typically 20 to 30% too narrow, by our tests."], "values": {"sites": {"Au": {"isomer_shift_mm_per_s": null, "quadrupole_splitting_mm_per_s": -1.1, "Vzz_1e21_V_per_m2": -9.49, "asymmetry": 0.78, "Vzz_axis": "along c"}}}, "structure": {"cell": {"a": 4.332, "b": 14.151, "c": 11.041}, "sites": [["Ba", "4c", 0, 0.2496, 0.25], ["La", "4a", 0, 0, 0], ["Au", "4c", 0, 0.5335, 0.25], ["Se", "4c", 0, 0.9193, 0.25], ["Se", "8f", 0, 0.3569, 0.5599]], "relaxed_in": "r²SCAN+rVV10", "starting_structure": "a calculated one from the Open Quantum Materials Database"}, "ground_state": {"method": "r²SCAN+rVV10", "program": "dft", "energy_above_hull_meV_per_atom": 9, "magnetic_order": "none"}, "notes_on_the_results": {"notes": ["The parameters are for atoms at rest. Velocities are for the γ ray of 77.3 keV. The splitting has the sign of eQVzz, for the ground level's tabulated quadrupole moment Q of +547 mb (Stone, IAEA, INDC(NDS)-0833, 2021).", "At Au the isomer shift comes out as −1.07 mm/s.", "By Löwdin's projections in the DFT code, Au's d orbitals hold 9.72 electrons, and dxy + dx²−y² − (dxz + dyz)/2 − dz² is +0.02, with z along the axis of Vzz. These counts move charge from anions to cations, so they compare only between sites with like neighbours, and to about 0.03 electron. A positive imbalance makes Vzz more positive, but uneven p orbitals, which aren't counted, often outweigh it.", "The isomer shift is against a source in Pt, from the density at the nucleus by a straight line that is fitted to the measured shifts of 12 sites. It misses those by nearly a fifth of their range, so the shift isn't given as a value.", "The remaining notes are on the crystal's structure and ground state.", "The crystal's relaxation began in space group Pnma with 24 atoms in the primitive cell, and ended within 0.03 Å of the higher symmetry of space group Cmcm."]}, "run_times": {"this_property": ["r²SCAN+rVV10 single point with electric field gradients (12 atoms, 108 k-points): 78 s on 4 vCPUs (Intel Xeon).", "r²SCAN+rVV10 single point (12 atoms, 108 k-points): 51 s on 4 vCPUs (Intel Xeon).", "Together these used 8.6 vCPU-minutes."]}}